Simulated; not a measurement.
{"formula": "Y6CrSb2", "space_group": "P-62m", "property": "Bader charges", "method": {"name": "r²SCAN+rVV10, with Bader's analysis of the density", "program": "our DFT code", "known_error": "In our tests on over 100 crystals, our DFT code's and VASP's mean charges of an element differed by 0.01 e in the median, and by about 0.3 e at most, in perchlorates, where our DFT code's match a calculation with all the electrons."}, "notes": ["Sites are numbered by element in the order of the structure's list, and are given only where an element's atoms differ by 0.05 e or more.", "A Bader charge is not an oxidation state: in a salt it's usually smaller, and in an alloy it also counts how the atoms share the space.", "Our own script averages the atoms' charges, and gives any maximum of the density on a bond between two like atoms of a non-metal or metalloid to those atoms.", "Electrons between the atoms, as in an electride, count as an atom's unless the density has a maximum there.", "The values leave out spin–orbit coupling.", "The remaining notes are on the crystal's structure and ground state.", "r²SCAN puts the magnetic metals Cr, Fe and Co too low in energy beside many of their compounds, so one that has been made can seem unstable, most of all where that element is among its competing phases.", "r²SCAN+rVV10 can give a metal moments that are too large, or that the real one lacks, and can choose the wrong order."], "values": {"mean_charges_e": {"Y": 1.2, "Cr": -2.81, "Sb": -2.18}, "charges_of_unlike_sites_e": {"Y1": 1.29, "Y2": 1.11}, "mean_basin_volumes_Å3": {"Y": 20.9, "Cr": 40.6, "Sb": 43.3}}, "structure": {"cell": {"a": 8.231, "c": 4.307}, "sites": [["Y", "3f", 0.408, 0, 0], ["Y", "3g", 0.7561, 0, 0.5], ["Cr", "1a", 0, 0, 0], ["Sb", "2d", "1/3", "2/3", 0.5]], "relaxed_in": "r²SCAN+rVV10", "starting_structure": "a calculated one from the Alexandria database"}, "ground_state": {"method": "r²SCAN+rVV10", "program": "our DFT code", "energy_above_hull_meV_per_atom": 7, "magnetic_order": "ferrimagnetic"}, "run_times": {"this_property": ["Our DFT code, r²SCAN+rVV10 single point with Bader charges (9 atoms, 432 k-points, spin-polarised): 48 s on 16 vCPUs (AMD EPYC)."]}}